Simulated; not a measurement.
{"formula": "K2HfTe3O12", "space_group": "R-3m", "property": "refractive index and optical absorption", "method": {"name": "r²SCAN by independent particles, moved to HSE06's gap, without excitons, local fields, phonons or spin–orbit coupling", "program": "dft", "known_error": "In our tests on 54 crystals with direct gaps over 1.2 eV, it missed the refractive index measured below the gap by 3% on average, while Abbe numbers were about a quarter too high, and absorption near the edge was often only half the measured."}, "notes": ["If p, d or f levels of Te form a band edge, spin–orbit coupling mixes them, which can brighten a weak or forbidden transition, though not one that parity forbids, and can shrink the spread between polarisations.", "The onsets share the error of HSE06's gap. In our tests on 150 semiconductors to which it gave 1 to 4 eV, HSE06 missed the measured gap by 0.3 eV on average, and was up to about 1 eV too narrow in ionic ones.", "The remaining notes are on the crystal's structure and ground state.", "The gap in r²SCAN is typically 20 to 30% too narrow, by our tests."], "values": {"refractive_index_at_long_wavelengths": 1.8, "electronic_permittivity": 3.24, "refractive_index_at_589_nm": 1.83, "refractive_index_at_589_nm_by_polarisation": {"across c": 1.82, "along c": 1.86}, "birefringence_at_long_wavelengths": 0.04, "birefringence_at_589_nm": 0.046, "abbe_number": 33, "onset_of_direct_absorption_at_1_per_μm_eV": 4.23, "onset_above_band_gap_eV": 0.76, "onset_of_direct_absorption_at_10_per_μm_eV": 4.79, "direct_absorption_at_589_nm_per_μm": 0, "efficiency_of_an_ideal_solar_cell_0.5_μm_thick_by_direct_absorption_percent": 0.0}, "structure": {"cell": {"a": 7.213, "c": 17.996}, "sites": [["K", "6c", 0, 0, 0.3717], ["Hf", "3a", 0, 0, 0], ["Te", "9d", 0.5, 0, 0.5], ["O", "18h", 0.1318, 0.8682, 0.1883], ["O", "18h", 0.1352, 0.8648, 0.9349]], "relaxed_in": "r²SCAN", "starting_structure": "a calculated one from the Alexandria database"}, "ground_state": {"method": "r²SCAN", "program": "dft", "energy_above_hull_meV_per_atom": 0, "magnetic_order": "none"}, "notes_on_the_results": {"notes": ["Every transition is moved up by 1.05 eV, which makes the least direct gap 3.94 eV, as in HSE06. The band gap in HSE06 is 3.47 eV, and without phonons nothing is absorbed between the two.", "The transition across r²SCAN's least direct gap, at Γ, is forbidden or nearly so: its Kane energy 2|p|²/m is under 0.01 eV. The first transition at that point whose mean Kane energy is 1 eV or more lies 0.26 eV higher.", "Some polarisation reaches 1 per μm at 4.21 eV, and at 4.36 eV all of them do, a spread of 0.16 eV. By axis, it is first reached at 4.21 eV across c and 4.36 eV along c.", "Up to 11 eV, the mean ε₂, smoothed by 0.1 eV, has peaks of 2.0 at 6.6 eV, 2.5 at 8.6 eV and 4.4 at 10.4 eV."]}, "run_times": {"this_property": ["HSE06 single point with band energies (18 atoms, 50 k-points, bands at 3 k-points): 24 s on 16 vCPUs (AMD EPYC).", "r²SCAN single point with independent-particle optics (18 atoms, 4×4×4 k-mesh, 144 bands, k·p interpolation between the k-points): 65 s on 4 vCPUs (Intel Xeon).", "r²SCAN single point with independent-particle optics (18 atoms, 4×4×4 k-mesh, 1 k-point for the optics, 35 empty bands): 27 s on 4 vCPUs (Intel Xeon).", "Together these used 13 vCPU-minutes."]}}